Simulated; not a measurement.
{"formula": "BaEuCu2Sb2", "space_group": "P-3m1", "property": "band gap", "method": {"name": "HSE06, without phonons or spin–orbit coupling", "program": "dft", "known_error": "In our tests HSE06 and r²SCAN disagreed on which magnets are half-metals, as on Co₂MnSi and Co₂FeSi, and we have no test of one spin's gap against measurement."}, "notes": ["The run keeps the crystal's symmetry, so it could miss a gap that needs orbitals or charges to order.", "HSE06 exaggerates a metal's splitting of the spins, and can make a half-metal of one that really has no such gap, or no moments.", "The remaining notes are on the crystal's structure and ground state.", "r²SCAN can make the volume of a compound of divalent Eu 5% too small."], "caution": "The crystal's structure or ground state is in some doubt; see the notes after the results.", "structure": {"cell": {"a": 4.511, "c": 8.964}, "sites": [["Ba", "1a", 0, 0, 0], ["Eu", "1b", 0, 0, 0.5], ["Cu", "2d", "1/3", "2/3", 0.2788], ["Sb", "2d", "1/3", "2/3", 0.7322]], "relaxed_in": "r²SCAN+rVV10", "starting_structure": "a calculated one from the Open Quantum Materials Database"}, "values": {"band_gap_eV": 0.0, "gap_of_one_spin_eV": 0.35}, "ground_state": {"method": "r²SCAN+rVV10", "program": "dft", "energy_above_hull_meV_per_atom": 0, "band_gap_eV": 0.0, "band_gap_with_spin_orbit_eV": 0.0, "magnetic_order": "ferromagnetic", "kind_of_order_is_decided_in_this_method": false}, "notes_on_the_results": {"notes": ["The valence and conduction bands overlap, by at least 0.15 eV.", "It is a half-metal in HSE06: the minority spin has a gap of 0.35 eV, with the Fermi level about 0.2 eV above the gap's lower edge.", "In r²SCAN+rVV10 it isn't a half-metal.", "The remaining notes are on the crystal's structure and ground state.", "The magnetic order is undecided, since the lowest states are too close to rank with confidence.", "r²SCAN puts europium's filled 4f states too high, which often closes a gap, and then makes its magnetic order unreliable. In that functional the crystal's electrons nearly fill whole bands, so the real one may well be a semiconductor.", "Spin–orbit coupling takes the ground state's density of states at the Fermi level from 0.18 to 0.32 per eV per atom.", "r²SCAN+rVV10 can choose the wrong magnetic order in a metal."]}, "run_times": {"this_property": ["HSE06 single point with band energies, 2 runs (6 atoms, 108 k-points, bands at 4 k-points, spin-polarised): 84 s to 1.7 min each on 16 vCPUs (Intel Xeon).", "PBEsol+U single point, 2 runs (6 atoms, 36 k-points, spin-polarised): 5 to 7 s each on 4 vCPUs (Intel Xeon).", "PBEsol+U search for the lowest filling of the orbitals (6 atoms, 36 k-points, spin-polarised, light settings): 7 s on 4 vCPUs (Intel Xeon).", "Together these used 51 vCPU-minutes."]}}